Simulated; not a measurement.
{"material": "amorphous As₂₅Sn₇Se₆₈", "nominal_atomic_percent": {"As": 25.0, "Se": 68.0, "Sn": 7.0}, "how_its_cells_were_made": "A learned potential (a NEP) cooled 6 melts of about 100 atoms (starting temperature 1200 K) at 0.7 K/ps, under 0.3 GPa, and another, PET-MAD, annealed them. VASP, in r²SCAN+rVV10 without spin, then relaxed each glass's atoms and volume at 0 K. The melts were cooled under a load, which was chosen to bring six trial glasses near their measured densities. So fast a quench leaves more disorder than a real glass has, and the composition may really crystallise or unmix.", "cell": "Number 5 of 6. One cell's values scatter about the glass's.", "atoms_in_the_cell": {"As": 24, "Se": 66, "Sn": 7}, "structure": {"method": "A learned potential's quench, last relaxed in r²SCAN+rVV10 by our DFT code.", "cubic_cell_side_angstrom": 14.171, "positions_angstrom": {"As": [[10.88, 4.97, 5.61], [9.32, 7.77, 3.89], [6.44, 11.48, 7.66], [2.91, 1.53, 8.11], [4.99, 11.84, 0.51], [3.12, 10.23, 11.84], [13.74, 4.7, 3.04], [3.53, 0.75, 1.49], [13.6, 13.77, 2.97], [6.28, 6.46, 13.52], [6.53, 4.14, 3.3], [5.79, 7.97, 4.0], [9.77, 13.73, 11.45], [7.3, 5.01, 11.73], [12.93, 11.66, 7.75], [4.46, 13.5, 5.75], [13.74, 2.25, 0.77], [13.74, 12.68, 11.14], [13.59, 5.73, 11.72], [2.1, 0.85, 12.59], [9.17, 1.69, 3.71], [0.31, 7.75, 0.11], [9.87, 6.62, 8.01], [4.48, 2.85, 11.16]], "Se": [[7.19, 11.01, 1.21], [3.93, 9.47, 9.67], [9.27, 13.57, 13.8], [9.64, 5.25, 11.86], [1.52, 9.81, 0.47], [5.17, 11.41, 12.3], [10.81, 7.35, 0.62], [12.67, 3.6, 4.89], [12.01, 4.22, 9.07], [14.15, 0.03, 9.32], [4.14, 0.49, 11.29], [6.44, 13.81, 7.11], [1.78, 5.96, 0.85], [9.98, 14.04, 7.8], [13.2, 6.24, 9.42], [7.88, 10.45, 5.94], [9.67, 8.75, 9.11], [2.1, 11.81, 3.92], [12.45, 11.69, 2.48], [8.33, 3.08, 8.13], [2.12, 13.4, 0.23], [10.74, 9.0, 2.34], [7.54, 4.28, 6.29], [5.68, 14.13, 0.71], [13.01, 14.15, 5.28], [11.35, 8.63, 12.89], [8.76, 11.24, 13.69], [7.07, 8.5, 12.5], [10.05, 5.52, 3.42], [3.02, 2.54, 14.07], [3.14, 12.57, 7.56], [6.85, 5.96, 9.6], [1.02, 2.89, 7.68], [9.14, 2.59, 1.39], [4.09, 6.38, 12.59], [6.85, 1.89, 4.26], [3.36, 5.59, 8.23], [7.48, 7.54, 2.34], [0.19, 9.74, 7.59], [4.16, 3.92, 2.82], [1.95, 7.1, 7.1], [6.84, 2.7, 11.87], [0.86, 2.68, 2.84], [1.95, 12.1, 10.73], [10.14, 1.95, 11.43], [10.44, 2.14, 7.48], [11.59, 7.18, 6.4], [12.31, 11.07, 10.02], [3.61, 8.56, 6.17], [3.15, 5.14, 4.59], [0.18, 8.09, 3.95], [7.96, 11.55, 9.57], [11.1, 10.73, 6.44], [0.86, 7.65, 11.94], [6.94, 3.33, 1.07], [7.8, 6.69, 6.69], [9.08, 13.42, 3.55], [6.01, 10.36, 4.48], [1.19, 4.06, 11.51], [4.83, 2.95, 8.77], [3.56, 1.56, 5.79], [7.53, 13.68, 10.52], [12.49, 4.27, 0.99], [12.35, 1.94, 12.21], [4.27, 8.58, 2.25], [12.01, 0.8, 1.67]], "Sn": [[13.85, 2.56, 9.99], [10.69, 13.09, 5.5], [2.13, 10.67, 6.22], [2.37, 7.06, 3.08], [0.41, 10.32, 2.74], [9.35, 7.81, 11.5], [4.47, 7.0, 10.1]]}}, "density": {"method": "The volume that VASP's r²SCAN+rVV10 gave after the learned potential's quench.", "known_error": "It was about 4% under the measured density in 32 chalcogenide glasses and films.", "g_per_cm3": 4.58}, "thermal_conductivity": {"method": "Calculated by the harmonic theory of Allen and Feldman, in r²SCAN+rVV10 without spin, by our plane-wave PAW DFT code. That relaxed the cell's atoms again at its volume, to 0.003 eV/Å, and found its force constants by perturbation theory, at 300 eV and Γ. They were interpolated to 4×4×4 wavevectors, with the long-ranged forces of the Born charges. A mode's diffusivity sums its couplings to the others by the heat flux, and we gave that sum's delta function a Gaussian's standard deviation of 0.36 meV, which is four spacings of the lower half of the modes. The modes have Bose–Einstein statistics, and the structure is frozen at every temperature. Anharmonicity, the long free paths of sound waves, any electrons' heat and a film's interfaces are left out.", "known_error": "It usually reads low, and it failed its check on changes. For about 35 chalcogenide glasses and films at room temperature, it gave a median of about 0.75 of the measured value, and 0.6 to 1.15 for eight in ten. Most bulk selenides read about 0.7, as did Ge₂Sb₂Te₅, the best-measured film, while one laboratory's films and two Te-rich glasses mostly read high. It followed the changes among bulk Ge–Ga–Se glasses, but among like tellurides it did worse than assuming none. Other temperatures are unchecked, and many such glasses soften or crystallise below 600 K.", "at_300_k_w_per_m_k": 0.153, "along_x_y_and_z_at_300_k_w_per_m_k": [0.146, 0.168, 0.144], "by_temperature_w_per_m_k": {"100 K": 0.138, "150 K": 0.146, "200 K": 0.15, "250 K": 0.152, "300 K": 0.153, "400 K": 0.154, "500 K": 0.154, "600 K": 0.155}}, "dielectric_response": {"method": "Perturbation theory in r²SCAN+rVV10 by our DFT code, on one shifted k-point, with the ions' part from the harmonic modes at Γ. One soft mode can dominate that part in a cell.", "known_error": "These weren't checked against measurements, and defect levels in a quenched cell's gap can inflate them. In 99 chalcogenide cells the electronic constant was a median 6% above that of a method in VASP, and the static one 9%.", "electronic_dielectric_constant": 8.29, "static_dielectric_constant": 11.3, "mean_born_charges_e": {"As": 1.68, "Se": -0.94, "Sn": 3.08}}, "run_times": ["r²SCAN+rVV10 relaxation, perturbation theory with a field and Allen–Feldman sums in our DFT code (97 atoms): 895 s on 16 vCPUs (AMD EPYC)."]}